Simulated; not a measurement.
{"formula": "NiPdAgIn", "space_group": "F-43m", "property": "plasma frequency and Fermi velocity", "method": {"name": "r²SCAN", "program": "The DFT code and BoltzTraP2 26.3.1", "known_error": "In our tests on 28 metals, its plasma frequencies missed the measured ones by 13% in the median and were mostly too high, most of all in the magnets Fe and FeSn, at 1.7 and 2.6 times the measured."}, "notes": ["BoltzTraP2 interpolated the bands from 120 irreducible k-points. The sums over the Fermi surface are at 300 K, without spin–orbit coupling. The plasma frequency is Drude's, unscreened. All electrons are taken to have one mean free path λ, which isn't calculated. Correlations that make electrons heavier are left out."], "values": {"plasma_frequency_eV": 6.56, "rms_fermi_velocity_1e5_m_per_s": 7.28, "resistivity_times_mean_free_path_1e-16_ohm_m2": 8.55}, "structure": {"cell": {"a": 6.29}, "sites": [["Ni", "4a", 0, 0, 0], ["Pd", "4b", 0.5, 0.5, 0.5], ["Ag", "4c", 0.25, 0.25, 0.25], ["In", "4d", 0.75, 0.75, 0.75]], "relaxed_in": "r²SCAN", "starting_structure": "a calculated one from the Open Quantum Materials Database"}, "ground_state": {"method": "r²SCAN", "program": "dft", "energy_above_hull_meV_per_atom": 128, "magnetic_order": "none"}, "notes_on_the_results": {"notes": ["On their own k-mesh, these sums have 0.48 states per eV and atom at the Fermi level."]}, "run_times": {"this_property": ["r²SCAN single point with band energies, 3 runs (4 atoms, 9×9×9 k-mesh): from 11 s (bands at 56 k-points) to 29 s (bands at 320 k-points) on 4 vCPUs (Intel Xeon), summing to 52 s.", "BoltzTraP2, band interpolation and Boltzmann transport, 2 runs (4 atoms, 3 bands): 9 s (120 irreducible k-points) and 11 s (56 irreducible k-points) on 4 vCPUs (Intel Xeon).", "Together these used 4.8 vCPU-minutes."]}}